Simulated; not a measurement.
{"formula": "RbPb2Cl5", "space_group": "P2_1/c", "property": "the gap in a hybrid whose share of exact exchange follows the crystal's screening", "method": {"name": "a dielectric-dependent hybrid, starting from the crystal as relaxed in r²SCAN+rVV10", "program": "dft", "run_in": "DD-r²SCANH with spin–orbit coupling", "in_general": "DD-r²SCANH is r²SCAN with a share 1/ε∞ of exact exchange at every range. Elements beyond Ni bring spin–orbit coupling, except beside some lanthanides. Zero-point motion, narrowing wide gaps by up to 1 eV, is omitted. Allowing for both, over 39 solids (Riemelmoser et al., 2026, Nat. Commun. 17, 8323) its mean error was 0.1 eV for gaps under 4.5 eV and 0.4 above. HSE06 rivals it only below 2 eV. The DFT code gives the permittivity and the levels, and our own scripts find the band edges among them.", "caveats": ["This hybrid has no fitted number, but its authors chose r²SCAN as its base by agreement with measured band gaps, and this crystal may have been among those compared."]}, "values": {"band_gap_by_DD-r²SCANH_in_eV": 4.99, "excess_of_the_least_direct_gap_over_the_band_gap_by_DD-r²SCANH_in_eV": 0.11, "electronic_permittivity_by_r²SCAN": 3.91}, "structure": {"cell": {"a": 8.969, "b": 7.933, "c": 12.452, "beta": 90.12}, "sites": [["Rb", "4e", 0.0097, 0.0602, 0.3322], ["Pb", "4e", 0.2485, 0.566, 0.4935], ["Pb", "4e", 0.4941, -0.0138, 0.6748], ["Cl", "4e", 0.0414, 0.1808, 0.0753], ["Cl", "4e", 0.2768, 0.152, 0.8102], ["Cl", "4e", 0.2712, 0.6859, 0.7212], ["Cl", "4e", 0.2825, 0.5418, 0.9985], ["Cl", "4e", 0.4569, 0.1676, 0.0966]], "relaxed_in": "r²SCAN+rVV10", "starting_structure": "a guess, made by putting other elements into another crystal's structure, and relaxing or resizing it with learned potentials"}, "notes_on_the_results": {"notes": ["The DFT code calculated the crystal as relaxed in r²SCAN+rVV10, with no atom moved, in the dielectric-dependent hybrid DD-r²SCANH, which here is r²SCAN with 25.6% exact exchange at every range.", "That share is the inverse of the electronic permittivity, which by perturbation theory in r²SCAN is 3.91, the mean of the principal values 3.86, 3.90 and 3.98.", "Band gap in DD-r²SCANH, with spin–orbit coupling: 4.99 eV, indirect, from Γ to a point near k = (0.11, 0.32, 0.42). The least direct gap is 5.10 eV, at a point near k = (0.05, 0.24, 0.14). Without the coupling the band gap is 5.62 eV. Here k is in the reciprocal axes of the conventional cell."]}, "run_times": {"this_calculation": ["r²SCAN DFPT permittivity and Born charges with their ground state (32 atoms, 12 k-points, further k-points of its own for the field's response): 66 s on 16 vCPUs (Intel Xeon).", "r²SCAN-based global hybrid single point with band energies (32 atoms, 8 k-points, bands at 6 k-points): 4.8 min on 32 vCPUs (Intel Xeon).", "r²SCAN+SOC single point with band energies (32 atoms, 8 k-points, with a search for the band edges over many further k-points): 25 s on 16 vCPUs (AMD EPYC).", "r²SCAN-based global hybrid+SOC single point with band energies (32 atoms, 8 k-points, bands at 3 k-points): 16 min on 32 vCPUs (AMD EPYC).", "Together these used 11 vCPU-hours."]}}